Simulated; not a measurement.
{"formula": "BaMn2As2", "space_group": "I4/mmm", "property": "lattice thermal conductivity", "of": {"temperature_K": 300}, "method": {"name": "the phonons' Boltzmann equation with three-phonon, four-phonon and isotope scattering but none by spins, and wave-like tunnelling between branches, on forces from r²SCAN", "program": "The DFT code, phono3py 4.13 and FourPhonon 1.3, with our own scripts for the force constants", "known_error": "In our test of r²SCAN near 300 K on 44 crystals that are bonded in three dimensions, it lay typically 13% above single crystals' measured values and 50% above polycrystals', and one in ten was off by a factor of 2. None of those was a metal or a magnet, or held hydrogen."}, "notes": ["The crystal is taken as perfectly ordered, and any mixing of its elements on one kind of site, as in a solid solution, would usually lower the conductivity, and greatly if their masses differ widely.", "The conductivity is a mean over directions, for the perfect lattice as it is at 0 K, whether or not that survives to this temperature.", "The force constants were fitted to the forces in 102 randomly displaced supercells, with Born charges found by perturbation theory with PBEsol+U, on the crystal as relaxed in that, with a U of 3.9 eV on Mn.", "The forces are those of the antiferromagnetic state that was calculated, at 0 K. Heat that the spins carry is left out, and so is their scattering of phonons. That scattering would lower the lattice's part, above all where the spins are disordered. In our test at 300 K, MnF₂, MnO and MnTe, and NiO and Fe₂O₃ with a U, came out at 0.7 to 1.4 times their measured conductivities, but Cr₂O₃ at 3.4 times.", "The strongest bonds set the cubic forces' share, which says little of a loosely held atom.", "The carriers' medians are weighted by the heat that each mode carries, and that of the free path needn't be the product of the other two. These medians follow whichever modes still carry the heat, so more scattering can raise them.", "Branches are counted from the lowest at each wavevector.", "The phonons' mesh has 2,890 wavevectors, and a listed mode's share of the heat is that of all its equivalent wavevectors together. The modes nearest Γ also stand for the longer waves that the mesh misses, so their shares, and those of the lowest frequencies, depend on the mesh.", "Tunnelling between branches is in the conductivity, and is left out of the shares of the heat and of the medians.", "The grains' walls are taken to scatter every phonon. The values by axis within one grain have the bulk crystal's tunnelling.", "The heat capacity and the diffusivity too are the vibrations' alone.", "Wavevectors q are in the reciprocal axes of the conventional cell.", "The remaining notes are on the crystal's structure and ground state.", "r²SCAN can choose the wrong magnetic order, or give one to a crystal that really has none."], "caution": "The crystal's structure or ground state is in some doubt; see the notes after the results.", "values": {"conductivity_W_per_m_K": 4.1, "conductivity_by_axis_W_per_m_K": {"a": 4.8, "b": 4.8, "c": 2.6}, "isotopically_pure_conductivity_W_per_m_K": 4.1, "conductivity_in_100_nm_grains_W_per_m_K": 2.9, "conductivity_by_axis_within_one_100_nm_grain_W_per_m_K": {"a": 3.6, "b": 3.6, "c": 1.7}, "frequency_below_which_heat_is_carried_in_100_nm_grains_cm-1": {"50%": 68, "90%": 184}, "percent_of_heat_by_the_lowest_three_branches_in_100_nm_grains": 55, "lattice_thermal_diffusivity_mm2_per_s": 2.4, "isochoric_heat_capacity_MJ_per_m3_K": 1.69, "heat_carriers": {"median_free_path_nm": 17, "median_speed_km_per_s": 1.8, "median_lifetime_ps": 9.7, "percent_of_heat_capacity_that_carries_half_the_heat": 2.8}, "frequency_below_which_heat_is_carried_cm-1": {"50%": 57, "90%": 163}, "percent_of_heat_by_frequency_cm-1": {"0 to 20": 11, "20 to 40": 20, "40 to 60": 23, "60 to 80": 19, "80 to 100": 8, "100 to 120": 4, "120 to 140": 2, "140 to 160": 2, "160 to 180": 2, "180 to 200": 4, "over 200": 4}, "percent_of_heat_by_branch": {"1": 11, "2": 28, "3": 26, "4": 7, "5": 6, "6": 5, "7 to 15": 17}, "modes_that_carry_the_most_heat": [{"branch": 3, "at": "q = (1/17, 0, 0)", "equivalent_wavevectors": 4, "frequency_cm-1": 21, "speed_km_per_s": 4.3, "lifetime_ps": 120, "percent_of_heat": 5.2}, {"branch": 2, "at": "q = (1/17, 0, 1/5)", "equivalent_wavevectors": 8, "frequency_cm-1": 16, "speed_km_per_s": 2.3, "lifetime_ps": 160, "percent_of_heat": 3.5}, {"branch": 2, "at": "q = (1/17, 1/17, 0)", "equivalent_wavevectors": 4, "frequency_cm-1": 19, "speed_km_per_s": 2.8, "lifetime_ps": 140, "percent_of_heat": 2.3}, {"branch": 3, "at": "q = (0, 0, 1/5)", "equivalent_wavevectors": 2, "frequency_cm-1": 18, "speed_km_per_s": 3.7, "lifetime_ps": 110, "percent_of_heat": 1.9}, {"branch": 2, "at": "q = (1/17, 0, 0)", "equivalent_wavevectors": 4, "frequency_cm-1": 11, "speed_km_per_s": 2.3, "lifetime_ps": 110, "percent_of_heat": 1.3}, {"branch": 3, "at": "q = (1/17, 0, 1/5)", "equivalent_wavevectors": 8, "frequency_cm-1": 26, "speed_km_per_s": 3.8, "lifetime_ps": 19, "percent_of_heat": 1.1}, {"branch": 3, "at": "q = (2/17, 0, 0)", "equivalent_wavevectors": 4, "frequency_cm-1": 40, "speed_km_per_s": 4.0, "lifetime_ps": 43, "percent_of_heat": 1.1}, {"branch": 3, "at": "q = (2/17, 1/17, 0)", "equivalent_wavevectors": 8, "frequency_cm-1": 43, "speed_km_per_s": 3.8, "lifetime_ps": 24, "percent_of_heat": 1.1}], "heat_capacity_weighted_anharmonic_linewidth_percent_of_frequency": 1.2, "cubic_forces_at_classical_thermal_displacements_percent_of_harmonic": 20, "four_phonon_percent_of_heat_carrying_phonons_scattering": 14, "tunnelling_percent_of_conductivity": 2}, "structure": {"cell": {"a": 4.162, "c": 13.491}, "sites": [["Ba", "2a", 0, 0, 0], ["Mn", "4d", 0, 0.5, 0.25], ["As", "4e", 0, 0, 0.3593]], "relaxed_in": "r²SCAN", "starting_structure": "a calculated one from the Materials Project"}, "ground_state": {"method": "r²SCAN", "program": "dft", "energy_above_hull_meV_per_atom": 0, "magnetic_order": "antiferromagnetic"}, "notes_on_the_results": {"notes": ["The conductivity would be 19% higher without four-phonon scattering, and 3% lower in the relaxation-time approximation.", "Our own correction for the longest sound waves, which phono3py's mesh samples poorly, gives 7% of the conductivity.", "By the fitted force constants, the lowest optical mode at Γ is 67 cm⁻¹, moving the atoms mostly perpendicular to c, with 65% of its kinetic energy on Ba, 18% on As and 17% on Mn; and the lowest mode of the waves that double the cell, at the zone-boundary point q = (0, 0, 1), is 42 cm⁻¹, moving the atoms mostly perpendicular to c, with 55% of its kinetic energy on As and 45% on Mn.", "A separate calculation of its harmonic spectrum, by frozen waves, found no imaginary mode at its own wavevectors.", "The remaining notes are on the crystal's structure and ground state.", "Without a U, the gap in r²SCAN of a compound with moments on an open d shell can be several times too narrow."]}, "run_times": {"this_property": ["Drawing of randomly displaced supercells: 1 s on 4 vCPUs (AMD EPYC).", "r²SCAN single point, 80 runs (spin-polarised): from 13 s (25 atoms, 12 k-points) to 40 s (30 atoms, 24 k-points) on 16 vCPUs (AMD EPYC), summing to 25 min.", "r²SCAN single point, 26 runs (spin-polarised): from 31 s (20 atoms, 12 k-points) to 42 s (25 atoms, 2×2×2 k-mesh) on 4 vCPUs (AMD EPYC), summing to 16 min.", "PBEsol+U single point, 5 runs (5 atoms, spin-polarised): from 6 s (75 k-points, light settings) to 14 s (512 k-points) on 4 vCPUs (AMD EPYC), summing to 45 s.", "PBEsol+U relaxation (5 atoms, 147 k-points, spin-polarised, 5 steps): 15 s on 4 vCPUs (AMD EPYC).", "PBEsol+U search for the lowest filling of the orbitals (5 atoms, 32 k-points, spin-polarised, light settings): 3 s on 4 vCPUs (AMD EPYC).", "PBEsol+U single point with band energies, 2 runs (5 atoms, 400 k-points, spin-polarised): 10 s (bands at 9 k-points) and 21 s (bands at 112 k-points) on 4 vCPUs (AMD EPYC).", "PBEsol+U DFPT permittivity and Born charges with their ground state (5 atoms, 400 k-points, 800-point k-mesh for the field's response in a reduced basis, 1,536-point k-mesh for the sum of the electric susceptibility, spin-polarised): 2.8 min on 16 vCPUs (AMD EPYC).", "phono3py and FourPhonon, phonon Boltzmann transport with three-phonon scattering and randomly sampled four-phonon processes, after a fit of force constants to given forces (5 atoms, 2,890 three-phonon q-points): 2.8 min on 16 vCPUs (Intel Xeon).", "Together these used 9.3 vCPU-hours."]}}